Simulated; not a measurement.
{"material": "Hf on Ga₂AsSb(110)", "family": "semiconductors under one contact", "design": {"semiconductor": "Ga2AsSb", "face": "(110)", "contact": "Hf"}, "name": "Hf on Ga₂AsSb(110)", "semiconductor": "Ga2AsSb", "semiconductor_face": "(110)", "contact": "Hf", "contact_structure": "hcp", "contact_space_group": "P6_3/mmc", "spin": "none, so any magnetic order is left out", "terminating_element": null, "segregated_element": null, "method": "Periodic cells of alternating semiconductor and contact, each with two interfaces and its own orientation of the contact, which takes the strain. The learned potential PET-MAD chose each cell's endings and arrangement. Our DFT code then relaxed all but the semiconductor's middle in r²SCAN (PAW, 480 eV). A barrier joins r²SCAN's Fermi level to the bulk's HSE06 band edges through the electrostatic potential in that middle, with spin–orbit coupling in the valence edge. It and the interface energy are means of the cell's two interfaces. The interface energy is against the bulk semiconductor and the strained contact, whose strain energy is the learned potential's, at the chemical potentials given, which are in the middle of any range that is left free, and against the pure element for any added atoms. That with no reservoir has each cell at the potentials that favour it least, of those that the two crystals allow with the difference between the two mixed elements held as given. A relaxation has settled once its forces are under 0.12 eV/Å and the next step promises under 0.03 eV, or once they are under 0.35 eV/Å and two steps have gained under 0.03 eV.", "check_against_measurements": {"summary": "The calculated electron barriers were compared with 84 published values, for cleanly laid metals and a few silicides on 16 semiconductors, and their difference between two semiconductors under one contact was 0.42 eV off (root mean square), or 0.38 eV without two partly finished cases. Diamond, SiC, GaN and ZnO were then set aside, as their barriers had been 0.6 to 1.2 eV off in separate checks of changing the contact, and on the other eleven it was 0.30 eV off, against 0.58 eV for predicting none, with barriers that were 0.16 eV too low on average, and nearly 0.4 eV on ZnS, ZnTe and CdTe. The difference between two contacts on one III–V crystal was worse than predicting none, and so was that between two nitrides or other such compounds on Si or Ge. On Ge, counting a later comparison, six of the seven contacts that were calculated under 0.35 eV measure 0.49 to 0.60. The ordered alloys, InAs, GaSb, AlSb, AlP, BP, BAs, BeTe, CdSe, the polar faces of CdS, compound contacts on any of these but Si and Ge, hole barriers, interface energies and the effect of changing the face are unchecked.", "properties": {"electron barrier": {"bar": "missed, with an error in a change of 0.42 eV, against a bar of 0.40 and 1.50 for predicting no change, once two partly finished cases are counted", "least_change_taken_as_resolved": "0.45 eV"}}, "failed": {"a barrier's change between two contacts on one III–V crystal": "an error in a change of 0.22 eV, against a bar of 0.40 and 0.17 for predicting no change", "a barrier's change between two nitrides or other such compounds on Si or Ge": "an error in a change of 0.36 eV, against a bar of 0.40 and 0.26 for predicting no change"}}, "notes": ["arsenic's chemical potential is against its layers as r²SCAN relaxed them, which lie much further apart than in grey arsenic", "every interface is clean and at 0 K; the search lets the outer 3 to 4 Å of each crystal mix, which for a reactive metal can take up most or all of the contact, as that may be only 11 Å thick", "the search is short and can miss the lowest arrangement, and the barriers have no image lowering or band bending", "the k-mesh is shifted to leave out the zone's centre, so states at a band's very edge aren't sampled; a negative barrier means that the Fermi level lies in the band, and its size is rough", "VASP supplied the band edges' small steps from the k-mesh to the true extrema, and the spin–orbit shift", "the two mixed elements' chemical potentials differ as the energies of formation of GaAs and GaSb do, or as nearly as the contact allows", "Ga₂AsSb is an ordered crystal, which stands for the alloy with equal parts", "a parent compound's calculated gap is 0.2 to 0.4 eV too narrow, so this crystal's is probably narrower than the real alloy's"], "caution": "Some of these results are doubtful; see the notes after them.", "electron_barrier_eV": 0.05, "hole_barrier_eV": 0.36, "hse06_band_gap_eV": 0.41, "interface_energy_J_per_m2": -0.63, "interface_energy_with_no_reservoir_J_per_m2": -0.59, "values_are": "means over the cells", "cells_without_a_result": 0, "barrier_standard_error_eV": 0.07, "barrier_standard_error_is": "from the 0.14 eV by which such a contact's cells usually scatter", "chemical_potentials_against_the_elements_eV": {"Ga": -0.2, "As": -0.63, "Sb": -0.2, "Hf": 0.0}, "cells": [{"contact_face": "(10-11)", "contact_strains_percent": [4.4, 2.6], "area_angstrom2": 98.6, "formula": "As28Ga51Hf60Sb27", "electron_barrier_eV": -0.02, "hole_barrier_eV": 0.43, "interface_energy_J_per_m2": -0.72, "rough_electron_barriers_at_the_semiconductors_upper_and_lower_faces_from_the_field_in_its_middle_eV": [-0.07, 0.04], "k_mesh": [4, 4, 1], "largest_force_eV_per_angstrom": 0.079, "relaxation_settled": true, "thickest_mixed_layer_angstrom": 3.6, "contact_atoms": 60, "contact_atoms_over_3.6_angstrom_from_the_semiconductors": 19, "structure_from_the_learned_potential": {"lattice_angstrom": [[8.351, 5.905, 0.0], [-8.351, 5.905, 0.0], [3.141, -2.706, 39.9]], "species": ["Hf", "Hf", "Hf", "Hf", "Hf", "Hf", "Hf", "Hf", "Hf", "Hf", "As", "Ga", "Hf", "Hf", "As", "As", "Sb", "Hf", "Hf", "Hf", "Hf", "Hf", "As", "Hf", "Hf", "Ga", "Ga", "Sb", "Hf", "Ga", "Sb", "Ga", "Ga", "Sb", "Sb", "Sb", "Ga", "As", "As", "As", "Ga", "As", "Ga", "Ga", "Ga", "Ga", "Ga", "Ga", "Ga", "Sb", "Sb", "Sb", "Sb", "As", "Ga", "As", "Ga", "As", "Ga", "As", "Ga", "Ga", "Sb", "Ga", "Sb", "Ga", "Sb", "Ga", "Sb", "As", "Ga", "As", "Ga", "As", "Ga", "As", "Ga", "Ga", "Sb", "Ga", "Sb", "Ga", "Sb", "Ga", "Sb", "As", "Ga", "As", "Ga", "As", "Ga", "As", "Ga", "Ga", "Sb", "Ga", "Sb", "Ga", "Sb", "Ga", "Sb", "As", "As", "As", "As", "Ga", "Ga", "Ga", "Ga", "Ga", "Ga", "Ga", "Ga", "Sb", "Sb", "Sb", "Sb", "Hf", "As", "Sb", "As", "As", "Hf", "Hf", "Hf", "Ga", "Hf", "Hf", "Hf", "Ga", "Ga", "Hf", "Ga", "Hf", "Hf", "As", "Hf", "Hf", "Hf", "Hf", "Hf", "Hf", "Hf", "Hf", "Hf", "Hf", "Hf", "Hf", "Hf", "Hf", "Hf", "Hf", "Hf", "Hf", "Hf", "Hf", "Hf", "Hf", "Hf", "Hf", "Hf", "Hf", "Hf", "Hf", "Hf", "Hf"], "cartesian_positions_angstrom": [[-1.238, 3.102, -17.843], [-3.082, 8.505, -17.79], [3.403, 8.674, -17.659], [0.187, 8.559, -17.465], [1.974, 2.631, -17.173], [5.526, 6.538, -17.253], [1.876, 6.069, -16.96], [-1.572, 5.971, -16.938], [0.561, 11.551, -16.876], [-4.79, 5.595, -16.766], [-1.713, 10.279, -16.31], [-0.552, 1.818, -15.597], [-2.877, 3.469, -15.486], [3.948, 4.468, -15.54], [3.894, 7.221, -15.203], [0.153, 6.995, -15.019], [-3.769, 7.661, -15.1], [0.352, 4.3, -14.964], [1.967, 9.151, -14.922], [-6.722, 6.65, -14.29], [6.218, 6.171, -14.037], [-1.19, 9.087, -13.963], [-4.662, 4.875, -13.829], [-2.116, 5.749, -13.665], [2.392, 6.083, -13.408], [-1.343, 3.08, -13.198], [2.204, 3.281, -13.304], [4.686, 4.131, -12.663], [4.246, 8.458, -12.638], [-0.015, 11.101, -12.092], [1.295, 8.36, -12.039], [0.222, 5.264, -11.858], [-3.999, 5.897, -11.412], [-6.292, 7.19, -11.433], [-1.691, 7.416, -11.46], [6.52, 7.249, -11.209], [3.941, 6.146, -11.038], [-0.023, 10.48, -9.476], [-4.146, 4.409, -9.428], [0.066, 4.452, -9.442], [2.001, 9.063, -9.512], [4.163, 4.424, -9.256], [2.059, 3.022, -9.363], [-2.016, 9.036, -9.327], [-2.007, 3.142, -9.282], [-4.171, 5.789, -7.302], [0.044, 5.821, -7.325], [-0.023, 11.714, -7.31], [4.146, 5.816, -7.238], [2.096, 7.435, -7.409], [-2.076, 7.366, -7.316], [-6.264, 7.345, -7.293], [6.246, 7.377, -7.275], [-4.176, 4.429, -5.22], [2.088, 8.96, -5.22], [0.0, 10.334, -5.22], [-2.088, 8.96, -5.22], [0.0, 4.429, -5.22], [-2.088, 3.055, -5.22], [4.176, 4.429, -5.22], [2.088, 3.055, -5.22], [-4.176, 5.803, -3.132], [2.088, 7.381, -3.132], [0.0, 11.708, -3.132], [-2.088, 7.381, -3.132], [0.0, 5.803, -3.132], [6.264, 7.381, -3.132], [4.176, 5.803, -3.132], [-6.264, 7.381, -3.132], [-4.176, 4.429, -1.044], [2.088, 8.96, -1.044], [0.0, 10.334, -1.044], [-2.088, 8.96, -1.044], [0.0, 4.429, -1.044], [-2.088, 3.055, -1.044], [4.176, 4.429, -1.044], [2.088, 3.055, -1.044], [-4.176, 5.803, 1.044], [2.088, 7.381, 1.044], [0.0, 11.708, 1.044], [-2.088, 7.381, 1.044], [0.0, 5.803, 1.044], [6.264, 7.381, 1.044], [4.176, 5.803, 1.044], [-6.264, 7.381, 1.044], [-4.176, 4.429, 3.132], [2.088, 8.96, 3.132], [0.0, 10.334, 3.132], [-2.088, 8.96, 3.132], [0.0, 4.429, 3.132], [-2.088, 3.055, 3.132], [4.176, 4.429, 3.132], [2.088, 3.055, 3.132], [-4.176, 5.803, 5.22], [2.088, 7.381, 5.22], [0.0, 11.708, 5.22], [-2.088, 7.381, 5.22], [0.0, 5.803, 5.22], [6.264, 7.381, 5.22], [4.176, 5.803, 5.22], [-6.264, 7.381, 5.22], [-0.04, 4.314, 7.18], [4.223, 4.394, 7.224], [-4.212, 4.384, 7.277], [0.027, 10.423, 7.33], [-2.019, 9.011, 7.285], [2.124, 3.059, 7.302], [2.032, 8.935, 7.34], [-2.155, 2.922, 7.479], [-0.129, 5.699, 9.128], [-4.254, 5.969, 9.129], [4.363, 5.702, 9.284], [-0.016, 11.855, 9.418], [-2.103, 7.508, 9.45], [2.177, 7.35, 9.566], [2.093, 1.785, 9.616], [6.19, 7.492, 9.864], [2.2, 4.728, 11.091], [-0.441, 4.162, 11.131], [0.216, 9.916, 11.241], [-4.432, 4.898, 11.341], [4.906, 4.262, 11.422], [-0.124, 7.029, 11.556], [-3.873, 7.531, 11.895], [2.701, 8.604, 12.184], [1.767, 2.324, 12.458], [-2.619, 3.728, 12.847], [5.09, 6.541, 12.944], [-6.438, 5.638, 13.021], [-0.403, 1.244, 13.252], [2.052, 6.322, 13.418], [-1.604, 9.591, 13.474], [-1.848, 6.533, 13.519], [0.205, 4.368, 13.738], [3.452, 3.979, 13.78], [1.525, 9.474, 14.619], [0.014, 7.438, 15.29], [3.6, 7.795, 15.264], [-1.738, 2.11, 15.395], [1.685, 1.989, 15.394], [-3.415, 7.815, 15.34], [0.014, 11.318, 15.812], [5.249, 5.207, 15.797], [-4.952, 5.18, 15.819], [-1.809, 5.066, 15.904], [1.803, 5.081, 16.102], [-0.056, 3.282, 17.77], [-3.386, 3.291, 17.789], [3.521, 3.272, 17.714], [-1.565, 9.114, 17.632], [1.707, 9.112, 17.563], [0.029, 6.464, 18.324], [-3.286, 6.502, 18.139], [3.415, 6.516, 18.162], [6.703, 6.505, 18.175], [-6.577, 6.574, 18.217], [1.861, 4.517, 20.059], [-1.846, 4.622, 20.185], [5.081, 4.589, 20.046], [0.092, 10.554, 19.875], [-5.0, 4.594, 20.125], [1.758, 7.884, 20.544], [-1.576, 7.902, 20.705], [4.981, 7.827, 20.502], [-0.102, 2.044, 20.535], [-4.697, 7.848, 20.51]]}, "structure_relaxed_in_r2scan": {"lattice_angstrom": [[8.351, 5.905, 0.0], [-8.351, 5.905, 0.0], [3.19, -2.892, 40.014]], "species": ["Hf", "Hf", "Hf", "Hf", "Hf", "Hf", "Hf", "Hf", "Hf", "Hf", "As", "Ga", "Hf", "Hf", "As", "As", "Sb", "Hf", "Hf", "Hf", "Hf", "Hf", "As", "Hf", "Hf", "Ga", "Ga", "Sb", "Hf", "Ga", "Sb", "Ga", "Ga", "Sb", "Sb", "Sb", "Ga", "As", "As", "As", "Ga", "As", "Ga", "Ga", "Ga", "Ga", "Ga", "Ga", "Ga", "Sb", "Sb", "Sb", "Sb", "As", "Ga", "As", "Ga", "As", "Ga", "As", "Ga", "Ga", "Sb", "Ga", "Sb", "Ga", "Sb", "Ga", "Sb", "As", "Ga", "As", "Ga", "As", "Ga", "As", "Ga", "Ga", "Sb", "Ga", "Sb", "Ga", "Sb", "Ga", "Sb", "As", "Ga", "As", "Ga", "As", "Ga", "As", "Ga", "Ga", "Sb", "Ga", "Sb", "Ga", "Sb", "Ga", "Sb", "As", "As", "As", "As", "Ga", "Ga", "Ga", "Ga", "Ga", "Ga", "Ga", "Ga", "Sb", "Sb", "Sb", "Sb", "Hf", "As", "Sb", "As", "As", "Hf", "Hf", "Hf", "Ga", "Hf", "Hf", "Hf", "Ga", "Ga", "Hf", "Ga", "Hf", "Hf", "As", "Hf", "Hf", "Hf", "Hf", "Hf", "Hf", "Hf", "Hf", "Hf", "Hf", "Hf", "Hf", "Hf", "Hf", "Hf", "Hf", "Hf", "Hf", "Hf", "Hf", "Hf", "Hf", "Hf", "Hf", "Hf", "Hf", "Hf", "Hf", "Hf", "Hf"], "cartesian_positions_angstrom": [[-1.392, 3.032, -17.989], [-3.173, 8.642, -17.861], [3.45, 8.721, -17.805], [0.137, 8.676, -17.558], [1.767, 2.774, -17.447], [5.381, 6.475, -17.322], [1.861, 6.132, -17.069], [-1.634, 6.01, -17.02], [0.447, 11.706, -17.0], [-4.913, 5.78, -17.015], [-1.776, 10.319, -16.26], [-0.662, 1.886, -15.615], [-2.906, 3.528, -15.563], [3.686, 4.36, -15.498], [3.837, 7.249, -15.292], [0.136, 7.072, -15.145], [-3.62, 7.636, -15.19], [0.368, 4.339, -15.02], [1.958, 9.252, -15.097], [-6.627, 6.902, -14.501], [6.11, 6.192, -14.037], [-1.127, 9.143, -13.926], [-4.692, 5.028, -14.084], [-2.123, 5.708, -13.637], [2.326, 6.203, -13.42], [-1.358, 3.099, -13.257], [2.035, 3.406, -13.093], [4.621, 4.159, -12.705], [4.219, 8.632, -12.726], [-0.092, 11.281, -12.089], [1.309, 8.603, -12.182], [0.163, 5.253, -11.88], [-3.893, 5.551, -11.421], [-6.184, 7.063, -11.528], [-1.876, 7.48, -11.504], [6.445, 7.34, -11.232], [3.904, 6.246, -11.098], [-0.036, 10.515, -9.468], [-4.133, 4.408, -9.263], [0.072, 4.436, -9.461], [2.012, 9.111, -9.546], [4.162, 4.463, -9.324], [2.084, 2.982, -9.478], [-2.032, 9.064, -9.328], [-1.999, 3.141, -9.213], [-4.175, 5.833, -7.241], [0.049, 5.802, -7.34], [0.001, 11.72, -7.296], [4.127, 5.805, -7.26], [2.083, 7.443, -7.44], [-2.062, 7.376, -7.321], [-6.26, 7.39, -7.318], [6.25, 7.343, -7.249], [-4.176, 4.429, -5.22], [2.088, 8.96, -5.22], [0.0, 10.334, -5.22], [-2.088, 8.96, -5.22], [0.0, 4.429, -5.22], [-2.088, 3.055, -5.22], [4.176, 4.429, -5.22], [2.088, 3.055, -5.22], [-4.176, 5.803, -3.132], [2.088, 7.381, -3.132], [0.0, 11.708, -3.132], [-2.088, 7.381, -3.132], [0.0, 5.803, -3.132], [6.264, 7.381, -3.132], [4.176, 5.803, -3.132], [-6.264, 7.381, -3.132], [-4.176, 4.429, -1.044], [2.088, 8.96, -1.044], [0.0, 10.334, -1.044], [-2.088, 8.96, -1.044], [0.0, 4.429, -1.044], [-2.088, 3.055, -1.044], [4.176, 4.429, -1.044], [2.088, 3.055, -1.044], [-4.176, 5.803, 1.044], [2.088, 7.381, 1.044], [0.0, 11.708, 1.044], [-2.088, 7.381, 1.044], [0.0, 5.803, 1.044], [6.264, 7.381, 1.044], [4.176, 5.803, 1.044], [-6.264, 7.381, 1.044], [-4.176, 4.429, 3.132], [2.088, 8.96, 3.132], [0.0, 10.334, 3.132], [-2.088, 8.96, 3.132], [0.0, 4.429, 3.132], [-2.088, 3.055, 3.132], [4.176, 4.429, 3.132], [2.088, 3.055, 3.132], [-4.176, 5.803, 5.22], [2.088, 7.381, 5.22], [0.0, 11.708, 5.22], [-2.088, 7.381, 5.22], [0.0, 5.803, 5.22], [6.264, 7.381, 5.22], [4.176, 5.803, 5.22], [-6.264, 7.381, 5.22], [-0.026, 4.329, 7.175], [4.216, 4.402, 7.215], [-4.216, 4.373, 7.253], [0.013, 10.419, 7.325], [-2.031, 9.007, 7.287], [2.126, 3.074, 7.301], [2.028, 8.932, 7.344], [-2.148, 2.926, 7.495], [-0.082, 5.764, 9.097], [-4.243, 5.926, 9.138], [4.288, 5.707, 9.306], [-0.041, 11.821, 9.434], [-2.092, 7.46, 9.411], [2.16, 7.441, 9.622], [2.066, 1.73, 9.562], [6.154, 7.482, 9.874], [2.093, 4.769, 11.07], [-0.511, 4.24, 11.05], [0.167, 10.011, 11.385], [-4.421, 4.831, 11.326], [4.787, 4.204, 11.396], [-0.216, 7.074, 11.654], [-3.874, 7.471, 11.87], [2.63, 8.594, 12.252], [1.73, 2.259, 12.352], [-2.591, 3.52, 12.742], [5.036, 6.412, 12.972], [-6.306, 5.611, 13.122], [-0.388, 1.091, 13.273], [2.038, 6.265, 13.417], [-1.776, 9.469, 13.484], [-1.965, 6.353, 13.567], [0.189, 4.317, 13.635], [3.391, 3.879, 13.782], [1.57, 9.46, 14.681], [-0.007, 7.418, 15.215], [3.589, 7.72, 15.27], [-1.758, 2.037, 15.37], [1.611, 1.977, 15.323], [-3.456, 7.722, 15.386], [-0.069, 11.227, 15.807], [5.196, 5.128, 15.821], [-4.747, 5.015, 15.812], [-1.65, 5.005, 15.998], [1.672, 5.029, 16.119], [-0.004, 3.097, 17.791], [-3.332, 3.177, 17.781], [3.475, 3.199, 17.693], [-1.614, 9.018, 17.611], [1.757, 9.052, 17.539], [0.023, 6.427, 18.334], [-3.289, 6.414, 18.193], [3.412, 6.414, 18.179], [6.645, 6.405, 18.165], [-6.51, 6.414, 18.172], [1.83, 4.485, 20.08], [-1.795, 4.504, 20.163], [5.036, 4.513, 20.04], [0.079, 10.432, 19.837], [-4.973, 4.506, 20.088], [1.802, 7.756, 20.551], [-1.665, 7.831, 20.641], [5.0, 7.691, 20.543], [-0.048, 1.935, 20.538], [-4.831, 7.76, 20.517]]}}, {"contact_face": "(10-11)", "contact_strains_percent": [5.5, -4.8], "area_angstrom2": 74.0, "formula": "As21Ga39Hf41Sb18", "electron_barrier_eV": 0.11, "hole_barrier_eV": 0.31, "interface_energy_J_per_m2": -0.67, "rough_electron_barriers_at_the_semiconductors_upper_and_lower_faces_from_the_field_in_its_middle_eV": [0.02, 0.2], "k_mesh": [4, 4, 1], "largest_force_eV_per_angstrom": 0.053, "relaxation_settled": true, "thickest_mixed_layer_angstrom": 5.1, "contact_atoms": 41, "contact_atoms_over_3.6_angstrom_from_the_semiconductors": 13, "structure_from_the_learned_potential": {"lattice_angstrom": [[4.176, 5.905, 0.0], [-8.351, 5.905, 0.0], [0.446, -2.421, 38.576]], "species": ["Hf", "Hf", "Hf", "Hf", "Hf", "Hf", "Hf", "Hf", "As", "As", "Ga", "As", "As", "Hf", "Hf", "Hf", "Ga", "Hf", "Ga", "Ga", "Sb", "Sb", "Ga", "Sb", "Ga", "As", "As", "Ga", "As", "Ga", "Ga", "Ga", "Ga", "Ga", "Sb", "Sb", "Sb", "As", "Ga", "As", "Ga", "As", "Ga", "Ga", "Sb", "Ga", "Sb", "Ga", "Sb", "As", "Ga", "As", "Ga", "As", "Ga", "Ga", "Sb", "Ga", "Sb", "Ga", "Sb", "As", "Ga", "As", "Ga", "As", "Ga", "Ga", "Sb", "Ga", "Sb", "Ga", "Sb", "As", "As", "Ga", "As", "Ga", "Ga", "Ga", "Ga", "Ga", "Sb", "Sb", "Hf", "As", "Hf", "Hf", "Hf", "Hf", "Sb", "Hf", "Ga", "Ga", "As", "Hf", "Hf", "Hf", "Hf", "Hf", "Hf", "Hf", "Ga", "Hf", "Hf", "Hf", "Hf", "Hf", "Hf", "Hf", "Hf", "Hf", "Hf", "Hf", "Hf", "Hf", "Hf", "Hf", "Hf"], "cartesian_positions_angstrom": [[0.045, 1.97, -17.184], [-1.981, 7.89, -16.958], [-3.416, 10.844, -17.077], [-1.115, 4.889, -16.792], [1.138, 8.18, -16.621], [1.961, 5.062, -16.892], [-4.587, 5.132, -16.38], [-4.999, 8.147, -16.395], [3.241, 6.459, -15.113], [-0.483, 6.774, -14.922], [-2.645, 9.564, -14.915], [1.018, 3.258, -15.088], [-2.623, 4.223, -14.675], [-6.716, 6.505, -14.301], [-3.397, 6.968, -13.971], [-5.141, 9.99, -13.858], [-0.396, 4.684, -13.485], [-0.375, 8.947, -13.466], [-2.823, 9.747, -12.409], [-4.533, 5.358, -11.738], [1.896, 7.537, -11.768], [-5.972, 7.756, -11.795], [-4.175, 11.891, -11.674], [-2.017, 7.248, -11.414], [0.116, 5.671, -11.244], [-4.126, 10.537, -9.438], [-4.215, 4.462, -9.391], [-2.18, 2.987, -9.49], [-0.004, 4.29, -9.278], [-6.142, 9.043, -9.418], [-2.124, 9.012, -9.363], [-4.177, 5.797, -7.298], [0.001, 5.797, -7.286], [-4.167, 11.76, -7.275], [-6.227, 7.41, -7.346], [2.07, 7.392, -7.333], [-2.099, 7.38, -7.306], [-4.176, 4.429, -5.22], [-2.088, 8.96, -5.22], [-4.176, 10.334, -5.22], [2.088, 3.055, -5.22], [0.0, 4.429, -5.22], [-2.088, 3.055, -5.22], [-4.176, 5.803, -3.132], [-2.088, 7.381, -3.132], [-4.176, 11.708, -3.132], [-6.264, 7.381, -3.132], [0.0, 5.803, -3.132], [2.088, 7.381, -3.132], [-4.176, 4.429, -1.044], [-2.088, 8.96, -1.044], [-4.176, 10.334, -1.044], [2.088, 3.055, -1.044], [0.0, 4.429, -1.044], [-2.088, 3.055, -1.044], [-4.176, 5.803, 1.044], [-2.088, 7.381, 1.044], [-4.176, 11.708, 1.044], [-6.264, 7.381, 1.044], [0.0, 5.803, 1.044], [2.088, 7.381, 1.044], [-4.176, 4.429, 3.132], [-2.088, 8.96, 3.132], [-4.176, 10.334, 3.132], [2.088, 3.055, 3.132], [0.0, 4.429, 3.132], [-2.088, 3.055, 3.132], [-4.176, 5.803, 5.22], [-2.088, 7.381, 5.22], [-4.176, 11.708, 5.22], [-6.264, 7.381, 5.22], [0.0, 5.803, 5.22], [2.088, 7.381, 5.22], [-0.153, 4.331, 7.141], [-4.192, 10.433, 7.228], [2.04, 3.194, 7.145], [-4.064, 4.36, 7.424], [-2.058, 9.026, 7.311], [-2.112, 2.722, 7.564], [0.157, 5.394, 9.291], [2.458, 6.926, 9.47], [-3.521, 5.169, 9.785], [-2.434, 7.812, 9.704], [1.867, 2.709, 9.675], [-3.964, 10.327, 9.838], [-5.985, 5.532, 10.993], [1.712, 4.938, 11.455], [-1.513, 5.904, 11.625], [0.246, 1.366, 11.612], [-4.634, 7.819, 11.85], [1.056, 7.59, 12.177], [-1.732, 8.909, 12.393], [-3.968, 5.032, 12.505], [-4.239, 10.484, 12.585], [-0.368, 3.752, 12.665], [-6.223, 5.923, 13.999], [-2.426, 3.583, 14.398], [1.752, 3.063, 14.121], [0.041, 5.842, 14.406], [3.105, 6.42, 14.458], [-3.021, 6.682, 14.431], [-3.641, 9.474, 14.93], [-0.922, 8.492, 14.985], [-2.301, 8.237, 17.318], [-5.301, 7.65, 16.619], [1.042, 7.671, 16.813], [-0.108, 2.522, 16.724], [-1.421, 5.298, 17.03], [-4.478, 4.697, 16.688], [1.904, 4.734, 16.683], [-3.385, 11.426, 17.013], [-3.558, 6.471, 19.277], [-6.684, 7.264, 19.201], [-0.327, 7.146, 19.537], [2.812, 6.642, 19.198], [-2.583, 3.541, 19.461], [-1.468, 10.148, 19.552], [0.52, 4.185, 19.454], [-4.615, 9.52, 19.09]]}, "structure_relaxed_in_r2scan": {"lattice_angstrom": [[4.176, 5.905, 0.0], [-8.351, 5.905, 0.0], [0.45, -2.423, 38.589]], "species": ["Hf", "Hf", "Hf", "Hf", "Hf", "Hf", "Hf", "Hf", "As", "As", "Ga", "As", "As", "Hf", "Hf", "Hf", "Ga", "Hf", "Ga", "Ga", "Sb", "Sb", "Ga", "Sb", "Ga", "As", "As", "Ga", "As", "Ga", "Ga", "Ga", "Ga", "Ga", "Sb", "Sb", "Sb", "As", "Ga", "As", "Ga", "As", "Ga", "Ga", "Sb", "Ga", "Sb", "Ga", "Sb", "As", "Ga", "As", "Ga", "As", "Ga", "Ga", "Sb", "Ga", "Sb", "Ga", "Sb", "As", "Ga", "As", "Ga", "As", "Ga", "Ga", "Sb", "Ga", "Sb", "Ga", "Sb", "As", "As", "Ga", "As", "Ga", "Ga", "Ga", "Ga", "Ga", "Sb", "Sb", "Hf", "As", "Hf", "Hf", "Hf", "Hf", "Sb", "Hf", "Ga", "Ga", "As", "Hf", "Hf", "Hf", "Hf", "Hf", "Hf", "Hf", "Ga", "Hf", "Hf", "Hf", "Hf", "Hf", "Hf", "Hf", "Hf", "Hf", "Hf", "Hf", "Hf", "Hf", "Hf", "Hf", "Hf"], "cartesian_positions_angstrom": [[0.024, 1.954, -17.176], [-2.007, 7.884, -16.977], [-3.481, 10.834, -17.082], [-1.145, 4.921, -16.789], [1.104, 8.156, -16.668], [1.97, 5.036, -16.947], [-4.615, 5.12, -16.395], [-4.995, 8.152, -16.397], [3.194, 6.441, -15.106], [-0.515, 6.804, -14.903], [-2.638, 9.578, -14.904], [1.022, 3.246, -15.097], [-2.626, 4.182, -14.711], [-6.735, 6.462, -14.261], [-3.423, 6.98, -13.975], [-5.162, 9.964, -13.846], [-0.384, 4.676, -13.529], [-0.361, 8.99, -13.448], [-2.849, 9.733, -12.43], [-4.474, 5.402, -11.742], [1.916, 7.534, -11.764], [-5.982, 7.781, -11.8], [-4.139, 11.892, -11.658], [-2.019, 7.277, -11.393], [0.118, 5.677, -11.266], [-4.124, 10.531, -9.418], [-4.212, 4.465, -9.394], [-2.175, 2.973, -9.486], [-0.002, 4.285, -9.283], [-6.137, 9.037, -9.408], [-2.121, 9.009, -9.345], [-4.174, 5.791, -7.296], [0.005, 5.784, -7.293], [-4.166, 11.76, -7.272], [-6.223, 7.405, -7.337], [2.069, 7.39, -7.323], [-2.094, 7.371, -7.295], [-4.176, 4.429, -5.22], [-2.088, 8.96, -5.22], [-4.176, 10.334, -5.22], [2.088, 3.055, -5.22], [0.0, 4.429, -5.22], [-2.088, 3.055, -5.22], [-4.176, 5.803, -3.132], [-2.088, 7.381, -3.132], [-4.176, 11.708, -3.132], [-6.264, 7.381, -3.132], [0.0, 5.803, -3.132], [2.088, 7.381, -3.132], [-4.176, 4.429, -1.044], [-2.088, 8.96, -1.044], [-4.176, 10.334, -1.044], [2.088, 3.055, -1.044], [0.0, 4.429, -1.044], [-2.088, 3.055, -1.044], [-4.176, 5.803, 1.044], [-2.088, 7.381, 1.044], [-4.176, 11.708, 1.044], [-6.264, 7.381, 1.044], [0.0, 5.803, 1.044], [2.088, 7.381, 1.044], [-4.176, 4.429, 3.132], [-2.088, 8.96, 3.132], [-4.176, 10.334, 3.132], [2.088, 3.055, 3.132], [0.0, 4.429, 3.132], [-2.088, 3.055, 3.132], [-4.176, 5.803, 5.22], [-2.088, 7.381, 5.22], [-4.176, 11.708, 5.22], [-6.264, 7.381, 5.22], [0.0, 5.803, 5.22], [2.088, 7.381, 5.22], [-0.138, 4.322, 7.131], [-4.181, 10.44, 7.211], [2.059, 3.195, 7.14], [-4.068, 4.359, 7.419], [-2.072, 9.03, 7.318], [-2.095, 2.677, 7.605], [0.146, 5.375, 9.291], [2.493, 6.816, 9.471], [-3.541, 5.193, 9.757], [-2.463, 7.79, 9.702], [1.892, 2.681, 9.674], [-4.008, 10.314, 9.83], [-6.04, 5.509, 11.014], [1.678, 4.854, 11.484], [-1.507, 5.852, 11.594], [0.24, 1.377, 11.619], [-4.653, 7.786, 11.883], [1.119, 7.543, 12.159], [-1.719, 8.871, 12.378], [-3.97, 5.005, 12.487], [-4.234, 10.489, 12.585], [-0.382, 3.763, 12.728], [-6.229, 5.932, 13.995], [-2.502, 3.586, 14.378], [1.709, 3.056, 14.193], [0.036, 5.892, 14.436], [3.084, 6.434, 14.428], [-3.023, 6.686, 14.399], [-3.639, 9.474, 14.944], [-0.945, 8.583, 14.954], [-2.262, 8.197, 17.302], [-5.245, 7.657, 16.625], [1.047, 7.727, 16.812], [-0.059, 2.506, 16.82], [-1.444, 5.257, 17.049], [-4.511, 4.716, 16.798], [1.876, 4.78, 16.716], [-3.456, 11.473, 16.976], [-3.56, 6.476, 19.266], [-6.667, 7.214, 19.162], [-0.289, 7.091, 19.521], [2.826, 6.657, 19.218], [-2.61, 3.529, 19.448], [-1.464, 10.079, 19.603], [0.519, 4.156, 19.481], [-4.622, 9.526, 19.075]]}}, {"contact_face": "(10-10)", "contact_strains_percent": [6.6, -4.4], "area_angstrom2": 49.3, "formula": "As14Ga25Hf29Sb13", "electron_barrier_eV": 0.1, "hole_barrier_eV": 0.31, "interface_energy_J_per_m2": -0.71, "rough_electron_barriers_at_the_semiconductors_upper_and_lower_faces_from_the_field_in_its_middle_eV": [-0.1, 0.31], "k_mesh": [4, 4, 1], "largest_force_eV_per_angstrom": 0.046, "relaxation_settled": true, "thickest_mixed_layer_angstrom": 2.4, "contact_atoms": 29, "contact_atoms_over_3.6_angstrom_from_the_semiconductors": 12, "structure_from_the_learned_potential": {"lattice_angstrom": [[0.0, 5.905, 0.0], [-8.351, 0.0, 0.0], [0.471, 0.571, 38.965]], "species": ["Hf", "Hf", "Hf", "Hf", "Hf", "Hf", "As", "Hf", "As", "Ga", "Hf", "Ga", "Ga", "Sb", "Sb", "Ga", "As", "As", "Ga", "Ga", "Ga", "Ga", "Sb", "Sb", "As", "Ga", "As", "Ga", "Ga", "Sb", "Ga", "Sb", "As", "Ga", "As", "Ga", "Ga", "Sb", "Ga", "Sb", "As", "Ga", "As", "Ga", "Ga", "Sb", "Ga", "Sb", "As", "Ga", "Ga", "As", "Sb", "Ga", "Sb", "Ga", "Hf", "Ga", "Sb", "Hf", "Hf", "As", "As", "Hf", "Hf", "Hf", "Hf", "Hf", "Hf", "Hf", "Hf", "Hf", "Hf", "Hf", "Hf", "Hf", "Hf", "Hf", "Hf", "Hf", "Hf"], "cartesian_positions_angstrom": [[-6.707, 2.229, -17.007], [-1.231, 6.127, -16.914], [-3.873, 4.289, -16.658], [-6.712, 5.138, -16.08], [-3.916, 1.324, -16.067], [-1.075, 3.231, -15.804], [-8.086, 1.169, -14.764], [-5.944, 2.742, -14.174], [-3.194, 3.145, -14.109], [-4.87, 5.434, -13.98], [-2.045, 5.807, -13.921], [-7.905, 4.535, -13.442], [-4.193, 5.885, -11.504], [-6.301, 1.59, -11.543], [-2.052, 1.555, -11.533], [-0.002, 5.827, -11.312], [-4.18, 4.462, -9.43], [-8.334, 4.421, -9.305], [-6.241, 3.068, -9.393], [-2.094, 3.114, -9.388], [-4.175, 5.798, -7.318], [-8.35, 5.823, -7.272], [-2.096, 1.485, -7.325], [-6.253, 1.481, -7.311], [-4.176, 4.429, -5.22], [-6.264, 3.055, -5.22], [-8.351, 4.429, -5.22], [-2.088, 3.055, -5.22], [-4.176, 5.803, -3.132], [-6.264, 1.476, -3.132], [-8.351, 5.803, -3.132], [-2.088, 1.476, -3.132], [-4.176, 4.429, -1.044], [-6.264, 3.055, -1.044], [-8.351, 4.429, -1.044], [-2.088, 3.055, -1.044], [-4.176, 5.803, 1.044], [-6.264, 1.476, 1.044], [-8.351, 5.803, 1.044], [-2.088, 1.476, 1.044], [-4.176, 4.429, 3.132], [-6.264, 3.055, 3.132], [-8.351, 4.429, 3.132], [-2.088, 3.055, 3.132], [-4.176, 5.803, 5.22], [-6.264, 1.476, 5.22], [-8.351, 5.803, 5.22], [-2.088, 1.476, 5.22], [-8.344, 4.54, 7.356], [-1.952, 3.086, 7.206], [-6.296, 3.134, 7.31], [-4.094, 4.403, 7.36], [-6.47, 1.237, 9.159], [-4.082, 5.983, 9.345], [-1.87, 1.757, 9.436], [-0.99, 5.059, 9.736], [-4.412, 3.082, 10.268], [-3.4, 5.064, 11.727], [-6.847, 3.485, 11.772], [-5.833, 0.444, 11.882], [-1.368, 3.354, 11.947], [-0.148, 0.271, 12.147], [-3.491, 1.742, 12.578], [-4.811, 3.731, 13.834], [-2.01, 5.784, 14.001], [-7.66, 1.906, 14.142], [-7.527, 4.868, 14.531], [-4.933, 0.767, 14.822], [-2.099, 2.838, 14.894], [-0.674, 0.749, 16.632], [-6.14, 3.006, 16.6], [-3.454, 4.82, 16.725], [-3.437, 1.866, 17.472], [-0.666, 3.729, 17.465], [-6.206, 5.911, 17.504], [-2.009, 5.894, 19.36], [-7.615, 1.852, 19.404], [-4.848, 3.767, 19.396], [-4.801, 0.787, 20.236], [-1.984, 2.993, 20.305], [-7.639, 4.807, 20.166]]}, "structure_relaxed_in_r2scan": {"lattice_angstrom": [[0.0, 5.905, 0.0], [-8.351, 0.0, 0.0], [0.506, 0.724, 39.058]], "species": ["Hf", "Hf", "Hf", "Hf", "Hf", "Hf", "As", "Hf", "As", "Ga", "Hf", "Ga", "Ga", "Sb", "Sb", "Ga", "As", "As", "Ga", "Ga", "Ga", "Ga", "Sb", "Sb", "As", "Ga", "As", "Ga", "Ga", "Sb", "Ga", "Sb", "As", "Ga", "As", "Ga", "Ga", "Sb", "Ga", "Sb", "As", "Ga", "As", "Ga", "Ga", "Sb", "Ga", "Sb", "As", "Ga", "Ga", "As", "Sb", "Ga", "Sb", "Ga", "Hf", "Ga", "Sb", "Hf", "Hf", "As", "As", "Hf", "Hf", "Hf", "Hf", "Hf", "Hf", "Hf", "Hf", "Hf", "Hf", "Hf", "Hf", "Hf", "Hf", "Hf", "Hf", "Hf", "Hf"], "cartesian_positions_angstrom": [[-6.627, 2.199, -17.026], [-1.196, 6.144, -16.977], [-3.867, 4.304, -16.62], [-6.782, 5.092, -16.066], [-3.835, 1.34, -16.097], [-0.99, 3.177, -15.791], [-7.995, 1.175, -14.696], [-5.892, 2.842, -14.176], [-3.116, 3.148, -14.162], [-4.824, 5.454, -14.017], [-2.04, 5.883, -13.956], [-7.922, 4.565, -13.47], [-4.242, 5.866, -11.542], [-6.316, 1.631, -11.56], [-2.055, 1.517, -11.505], [0.012, 5.82, -11.328], [-4.199, 4.47, -9.441], [-8.345, 4.418, -9.314], [-6.253, 3.072, -9.391], [-2.114, 3.111, -9.396], [-4.178, 5.799, -7.321], [-8.36, 5.825, -7.281], [-2.104, 1.489, -7.325], [-6.259, 1.476, -7.313], [-4.176, 4.429, -5.22], [-6.264, 3.055, -5.22], [-8.351, 4.429, -5.22], [-2.088, 3.055, -5.22], [-4.176, 5.803, -3.132], [-6.264, 1.476, -3.132], [-8.351, 5.803, -3.132], [-2.088, 1.476, -3.132], [-4.176, 4.429, -1.044], [-6.264, 3.055, -1.044], [-8.351, 4.429, -1.044], [-2.088, 3.055, -1.044], [-4.176, 5.803, 1.044], [-6.264, 1.476, 1.044], [-8.351, 5.803, 1.044], [-2.088, 1.476, 1.044], [-4.176, 4.429, 3.132], [-6.264, 3.055, 3.132], [-8.351, 4.429, 3.132], [-2.088, 3.055, 3.132], [-4.176, 5.803, 5.22], [-6.264, 1.476, 5.22], [-8.351, 5.803, 5.22], [-2.088, 1.476, 5.22], [-8.363, 4.5, 7.324], [-1.987, 3.048, 7.246], [-6.298, 3.086, 7.357], [-4.097, 4.424, 7.392], [-6.454, 1.149, 9.166], [-4.045, 5.994, 9.359], [-1.808, 1.724, 9.478], [-0.887, 4.996, 9.72], [-4.415, 3.059, 10.182], [-3.39, 5.057, 11.679], [-6.816, 3.534, 11.734], [-5.779, 0.546, 11.964], [-1.342, 3.365, 11.94], [-0.099, 0.378, 12.142], [-3.488, 1.871, 12.626], [-4.86, 3.778, 13.84], [-1.995, 5.96, 13.912], [-7.606, 1.996, 14.221], [-7.542, 4.945, 14.449], [-4.895, 0.799, 14.905], [-2.11, 3.021, 14.964], [-0.683, 0.755, 16.603], [-6.101, 3.183, 16.628], [-3.448, 4.933, 16.873], [-3.39, 1.989, 17.54], [-0.677, 3.745, 17.533], [-6.213, 6.067, 17.594], [-1.913, 6.075, 19.394], [-7.612, 1.985, 19.526], [-4.879, 3.861, 19.435], [-4.751, 0.854, 20.272], [-2.025, 3.159, 20.377], [-7.619, 4.92, 20.241]]}}, {"contact_face": "(10-11)", "contact_strains_percent": [5.5, -4.8], "area_angstrom2": 74.0, "formula": "As21Ga37Hf45Sb18", "electron_barrier_eV": 0.01, "hole_barrier_eV": 0.4, "interface_energy_J_per_m2": -0.44, "k_mesh": [4, 4, 1], "largest_force_eV_per_angstrom": 0.084, "relaxation_settled": true, "thickest_mixed_layer_angstrom": 2.9, "contact_atoms": 45, "contact_atoms_over_3.6_angstrom_from_the_semiconductors": 16, "structure_from_the_learned_potential": {"lattice_angstrom": [[4.176, 5.905, 0.0], [-8.351, 5.905, 0.0], [-1.33, -3.333, 38.868]], "species": ["Hf", "Hf", "Hf", "Hf", "Hf", "Hf", "Hf", "Hf", "As", "Ga", "As", "Hf", "Hf", "Hf", "Hf", "Hf", "Hf", "Ga", "Hf", "Ga", "Sb", "Ga", "Sb", "Sb", "Ga", "As", "As", "As", "Ga", "Ga", "Ga", "Ga", "Sb", "Ga", "Sb", "Sb", "As", "Ga", "As", "Ga", "As", "Ga", "Ga", "Sb", "Ga", "Sb", "Ga", "Sb", "As", "Ga", "As", "Ga", "As", "Ga", "Ga", "Sb", "Ga", "Sb", "Ga", "Sb", "As", "Ga", "As", "Ga", "As", "Ga", "Ga", "Sb", "Ga", "Sb", "Ga", "Sb", "As", "As", "As", "Ga", "Ga", "Ga", "Ga", "Ga", "Ga", "Sb", "Sb", "Sb", "As", "As", "Ga", "Hf", "Hf", "Hf", "Hf", "Hf", "As", "As", "Hf", "Ga", "Ga", "Hf", "Hf", "Hf", "Hf", "Hf", "Hf", "Hf", "Hf", "Hf", "Hf", "Hf", "Hf", "Hf", "Hf", "Hf", "Hf", "Hf", "Hf", "Hf", "Hf", "Hf", "Hf", "Hf", "Hf"], "cartesian_positions_angstrom": [[-5.335, 8.274, -16.664], [0.604, 8.389, -16.6], [-4.478, 5.362, -16.6], [1.84, 5.453, -16.206], [0.156, 1.574, -16.145], [-1.123, 4.664, -16.142], [-2.333, 7.454, -16.065], [-3.318, 10.487, -15.96], [-1.057, 9.524, -14.498], [-1.911, 2.266, -14.566], [-5.403, 9.534, -14.353], [-5.827, 6.484, -14.023], [-0.22, 6.841, -13.832], [-2.894, 5.024, -13.774], [0.391, 3.592, -13.701], [3.563, 6.078, -13.388], [-3.254, 8.523, -13.281], [-2.108, 2.474, -12.077], [-0.517, 9.421, -11.71], [-3.076, 10.728, -11.584], [1.271, 5.57, -11.659], [-4.426, 6.301, -11.636], [-7.051, 7.61, -11.566], [-1.802, 6.819, -11.3], [-2.075, 3.186, -9.678], [-4.217, 10.243, -9.342], [-4.21, 4.649, -9.375], [0.073, 4.543, -9.369], [-6.334, 8.93, -9.309], [-2.149, 8.918, -9.368], [-4.244, 11.678, -7.318], [0.082, 5.846, -7.269], [2.108, 7.509, -7.461], [-4.177, 5.875, -7.212], [-6.316, 7.329, -7.278], [-2.034, 7.356, -7.276], [-4.176, 4.429, -5.22], [-2.088, 8.96, -5.22], [-4.176, 10.334, -5.22], [2.088, 3.055, -5.22], [0.0, 4.429, -5.22], [-2.088, 3.055, -5.22], [-4.176, 5.803, -3.132], [-2.088, 7.381, -3.132], [-4.176, 11.708, -3.132], [-6.264, 7.381, -3.132], [0.0, 5.803, -3.132], [2.088, 7.381, -3.132], [-4.176, 4.429, -1.044], [-2.088, 8.96, -1.044], [-4.176, 10.334, -1.044], [2.088, 3.055, -1.044], [0.0, 4.429, -1.044], [-2.088, 3.055, -1.044], [-4.176, 5.803, 1.044], [-2.088, 7.381, 1.044], [-4.176, 11.708, 1.044], [-6.264, 7.381, 1.044], [0.0, 5.803, 1.044], [2.088, 7.381, 1.044], [-4.176, 4.429, 3.132], [-2.088, 8.96, 3.132], [-4.176, 10.334, 3.132], [2.088, 3.055, 3.132], [0.0, 4.429, 3.132], [-2.088, 3.055, 3.132], [-4.176, 5.803, 5.22], [-2.088, 7.381, 5.22], [-4.176, 11.708, 5.22], [-6.264, 7.381, 5.22], [0.0, 5.803, 5.22], [2.088, 7.381, 5.22], [-4.137, 4.441, 7.24], [-0.038, 4.369, 7.254], [-4.198, 10.319, 7.253], [-2.071, 9.054, 7.239], [-6.305, 8.924, 7.367], [-2.093, 2.94, 7.458], [-4.202, 6.124, 9.016], [0.07, 5.801, 9.223], [-3.972, 11.555, 9.366], [-1.986, 7.491, 9.396], [-6.31, 7.566, 9.644], [2.19, 7.241, 9.772], [-3.992, 4.703, 10.97], [-0.28, 4.269, 11.198], [-4.981, 10.087, 11.214], [-2.254, 9.626, 11.313], [-2.507, 2.962, 12.252], [-2.04, 6.283, 12.217], [1.494, 2.66, 12.577], [1.68, 5.734, 12.771], [-4.121, 8.088, 12.68], [-7.766, 6.096, 12.952], [-5.007, 5.572, 13.279], [-0.939, 8.576, 13.422], [-0.573, 4.444, 13.708], [-4.258, 10.136, 14.714], [-1.038, 1.696, 14.875], [-2.79, 4.318, 15.07], [-3.15, 7.294, 15.146], [0.074, 6.856, 15.239], [-6.492, 6.79, 15.55], [1.222, 3.838, 15.492], [-1.429, 9.699, 15.829], [-3.051, 2.715, 17.57], [-4.169, 5.672, 17.595], [-5.014, 8.648, 17.46], [2.231, 5.751, 17.46], [-1.963, 7.8, 17.941], [-3.087, 10.943, 17.954], [0.164, 2.066, 17.827], [-0.915, 4.97, 17.696], [-4.927, 3.833, 19.917], [-5.994, 6.902, 20.026], [1.351, 3.92, 20.0], [0.283, 6.801, 19.955], [-3.857, 9.023, 20.251], [3.508, 6.136, 20.327], [-1.677, 3.106, 20.258], [-2.819, 6.026, 20.257]]}, "structure_relaxed_in_r2scan": {"lattice_angstrom": [[4.176, 5.905, 0.0], [-8.351, 5.905, 0.0], [-1.246, -3.355, 38.894]], "species": ["Hf", "Hf", "Hf", "Hf", "Hf", "Hf", "Hf", "Hf", "As", "Ga", "As", "Hf", "Hf", "Hf", "Hf", "Hf", "Hf", "Ga", "Hf", "Ga", "Sb", "Ga", "Sb", "Sb", "Ga", "As", "As", "As", "Ga", "Ga", "Ga", "Ga", "Sb", "Ga", "Sb", "Sb", "As", "Ga", "As", "Ga", "As", "Ga", "Ga", "Sb", "Ga", "Sb", "Ga", "Sb", "As", "Ga", "As", "Ga", "As", "Ga", "Ga", "Sb", "Ga", "Sb", "Ga", "Sb", "As", "Ga", "As", "Ga", "As", "Ga", "Ga", "Sb", "Ga", "Sb", "Ga", "Sb", "As", "As", "As", "Ga", "Ga", "Ga", "Ga", "Ga", "Ga", "Sb", "Sb", "Sb", "As", "As", "Ga", "Hf", "Hf", "Hf", "Hf", "Hf", "As", "As", "Hf", "Ga", "Ga", "Hf", "Hf", "Hf", "Hf", "Hf", "Hf", "Hf", "Hf", "Hf", "Hf", "Hf", "Hf", "Hf", "Hf", "Hf", "Hf", "Hf", "Hf", "Hf", "Hf", "Hf", "Hf", "Hf", "Hf"], "cartesian_positions_angstrom": [[-5.452, 8.29, -16.707], [0.544, 8.426, -16.624], [-4.568, 5.413, -16.624], [1.793, 5.462, -16.21], [0.079, 1.541, -16.172], [-1.162, 4.668, -16.192], [-2.351, 7.434, -16.057], [-3.332, 10.48, -15.994], [-1.06, 9.581, -14.502], [-1.95, 2.308, -14.554], [-5.403, 9.535, -14.38], [-5.871, 6.513, -14.034], [-0.223, 6.877, -13.818], [-2.903, 5.069, -13.829], [0.372, 3.568, -13.764], [3.53, 6.08, -13.435], [-3.246, 8.59, -13.316], [-2.258, 2.348, -12.084], [-0.517, 9.515, -11.667], [-3.171, 10.731, -11.587], [1.301, 5.371, -11.695], [-4.42, 6.422, -11.753], [-7.114, 7.624, -11.57], [-1.799, 6.922, -11.302], [-2.062, 3.175, -9.733], [-4.171, 10.2, -9.316], [-4.188, 4.616, -9.332], [0.078, 4.525, -9.35], [-6.32, 8.915, -9.326], [-2.105, 8.887, -9.307], [-4.222, 11.675, -7.318], [0.116, 5.847, -7.262], [2.137, 7.518, -7.473], [-4.164, 5.867, -7.2], [-6.295, 7.329, -7.274], [-2.013, 7.332, -7.246], [-4.176, 4.429, -5.22], [-2.088, 8.96, -5.22], [-4.176, 10.334, -5.22], [2.088, 3.055, -5.22], [0.0, 4.429, -5.22], [-2.088, 3.055, -5.22], [-4.176, 5.803, -3.132], [-2.088, 7.381, -3.132], [-4.176, 11.708, -3.132], [-6.264, 7.381, -3.132], [0.0, 5.803, -3.132], [2.088, 7.381, -3.132], [-4.176, 4.429, -1.044], [-2.088, 8.96, -1.044], [-4.176, 10.334, -1.044], [2.088, 3.055, -1.044], [0.0, 4.429, -1.044], [-2.088, 3.055, -1.044], [-4.176, 5.803, 1.044], [-2.088, 7.381, 1.044], [-4.176, 11.708, 1.044], [-6.264, 7.381, 1.044], [0.0, 5.803, 1.044], [2.088, 7.381, 1.044], [-4.176, 4.429, 3.132], [-2.088, 8.96, 3.132], [-4.176, 10.334, 3.132], [2.088, 3.055, 3.132], [0.0, 4.429, 3.132], [-2.088, 3.055, 3.132], [-4.176, 5.803, 5.22], [-2.088, 7.381, 5.22], [-4.176, 11.708, 5.22], [-6.264, 7.381, 5.22], [0.0, 5.803, 5.22], [2.088, 7.381, 5.22], [-4.14, 4.45, 7.236], [-0.028, 4.349, 7.228], [-4.209, 10.305, 7.243], [-2.066, 9.053, 7.236], [-6.306, 8.889, 7.386], [-2.1, 2.945, 7.456], [-4.197, 6.123, 9.039], [0.058, 5.785, 9.206], [-4.045, 11.597, 9.333], [-1.965, 7.469, 9.361], [-6.334, 7.538, 9.664], [2.144, 7.271, 9.748], [-3.995, 4.656, 10.964], [-0.247, 4.323, 11.238], [-4.962, 10.22, 11.274], [-2.26, 9.574, 11.291], [-2.443, 2.986, 12.3], [-2.023, 6.268, 12.272], [1.517, 2.702, 12.576], [1.698, 5.769, 12.834], [-4.097, 8.078, 12.625], [-7.822, 6.167, 12.99], [-5.063, 5.599, 13.22], [-0.944, 8.6, 13.395], [-0.55, 4.448, 13.773], [-4.232, 10.103, 14.681], [-1.058, 1.733, 14.955], [-2.827, 4.396, 15.097], [-3.236, 7.312, 15.172], [0.022, 6.865, 15.235], [-6.411, 6.78, 15.588], [1.282, 3.823, 15.529], [-1.451, 9.719, 15.828], [-3.067, 2.746, 17.563], [-4.238, 5.707, 17.644], [-5.012, 8.641, 17.503], [2.14, 5.785, 17.485], [-1.902, 7.791, 17.941], [-3.115, 10.958, 17.928], [0.18, 2.064, 17.865], [-0.899, 4.962, 17.718], [-4.945, 3.854, 19.915], [-6.04, 6.902, 20.042], [1.377, 3.934, 19.932], [0.284, 6.83, 19.942], [-3.814, 8.983, 20.251], [3.519, 6.126, 20.312], [-1.622, 3.102, 20.271], [-2.79, 6.031, 20.275]]}}], "notes_on_the_results": {"notes": ["in cells 1 and 3 the two interfaces together are rich in the semiconductor's anions, as the search could choose among a face's endings and add atoms; a real contact with fewer to draw on could have another barrier", "at electron barriers under 0.19 eV the Fermi level is inside r²SCAN's own conduction band, whose electrons may hold the barrier up", "in all of its cells the two crystals have mixed, so the interface isn't abrupt: the barrier there is that of the mixed layer found, and not of the contact's own crystal and face, and the interface energy includes the heat of that reaction, as far as this thin cell and short search let it go", "the search could add or remove atoms at the chemical potentials given, as if from a reservoir, and the interface energy includes what that gained; had the two crystals been their only source, with pure elements left over or the alloy's proportions shifted, the same cells would give −0.59 J/m², or less if those elements reacted in turn"]}, "run_times": ["structure search with the learned potential PET-MAD, 7 runs (81 to 173 atoms): 295 to 724 s each on 16 vCPUs (AMD EPYC, Intel Xeon).", "r²SCAN relaxation in our DFT code (166 atoms): 804 s on 60 vCPUs (Intel Xeon).", "r²SCAN single point in our DFT code (166 atoms): 1,066 s on 60 vCPUs (AMD EPYC).", "r²SCAN relaxation in our DFT code, 3 runs (81 to 121 atoms): 253 to 305 s each on 16 vCPUs (AMD EPYC).", "r²SCAN single point in our DFT code, 3 runs (81 to 121 atoms): 132 to 378 s each on 16 vCPUs (AMD EPYC)."]}